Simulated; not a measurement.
{"material": "amorphous SiO₂/largely crystalline HfO₂ with an oxide layer of 50% Ba and 50% Te", "family": "dipole layers between amorphous silica and largely crystalline hafnia", "design": {"dopant": "Te", "codopant": "Ba", "share": 50}, "added_cations_1e14_per_cm2": {"Ba": 3.63, "Te": 3.63}, "method": "Learned potentials made this structure. NEP89 quenched the two films, and PET-MAD relaxed them, and then, with every mass set to 25 u, melted the middle of the stack at 5000 K, held it at 3200 K for 4.5 ps, cooled it to 1400 K in 9 ps and then to 100 K, and relaxed it. r²SCAN at 500 eV (PAW, Γ point, dipole correction) then relaxed it for up to 12 steps, towards 0.12 eV/Å. Atoms tagged 0 stayed where the potentials put them, and those tagged 2 moved as one body. The undoped stacks' and crystalline oxides' values were calculated beforehand in the DFT code, with the same PAW files. A threshold shift is the vacuum step of a blank, which is the same stack with a layer of HfO₂, less this stack's.", "check_against_measurements": "This method missed its check: for six elements, differences between mean shifts were 0.32 V off, where 0.25 was allowed and predicting no change gives 0.44. That supports a large change's direction, and not its size. The other quantities are unchecked. No measured shift was compared for Ba. No measured shift was compared for Te.", "limits": "There is no silicon channel, gate metal or fixed charge, and the layer was put at the interface by hand. The potentials have no explicit long-range electrostatics. PET-MAD's energies favour large dipoles more than r²SCAN's do, so it probably exaggerates differences between layers. The slab's free faces can set its gap. The melt's height is fixed by an assumed volume for each oxide, which the added thickness mostly repeats.", "note": "This is one small glass. Its step scatters from glass to glass by 0.6 to 1.2 V, depending on the layer, so only the mean of many is a prediction. A state's shares are as the DFT code divides it among the atoms, and another division would give other shares.", "zero_of_the_shifts": "The blank only adds HfO₂ to HfO₂, which should shift nothing, yet its vacuum step lies 0.26 ± 0.05 V from that of the stack with no layer, for an unknown cause. So the zero of these shifts is unsure by about that much, and those from the blank were mostly more negative than the measured ones.", "threshold_shift_of_all_cells_V": {"mean": -1.042, "standard_error": 0.08, "cells": 127, "mean_from_the_stack_with_no_layer": -0.766}, "r2SCAN": {"vacuum_step_hafnia_less_silica_eV": -1.066, "slab_gap_eV": 3.169, "highest_filled_state_shares": {"O": 0.79, "Si": 0.02, "Hf": 0.02, "Ba": 0.01, "Te": 0.17}, "lowest_empty_state_shares": {"O": 0.45, "Si": 0.0, "Hf": 0.07, "Ba": 0.03, "Te": 0.44}, "threshold_shift_V": -0.351, "largest_force_left_eV_per_angstrom": 0.058, "dopants": {"Ba": {"effective_coordination_number": 5.59, "oxygen_bond_angstrom": 2.741, "share_of_its_oxygens_on_Si": 0.25, "share_of_its_oxygens_on_Hf": 0.6}, "Te": {"effective_coordination_number": 3.2, "oxygen_bond_angstrom": 1.913, "share_of_its_oxygens_on_Si": 0.36, "share_of_its_oxygens_on_Hf": 0.43}}, "Si_O_Si_bridges": 44, "oxygens_on_one_Si": 8, "O_O_bonds": 0}, "structure_from_the_learned_potentials": {"cell_angstrom": [10.5, 10.5, 30.0], "elements": "O O O O O O Si O O O O O Si Si O O Si O O Si O O Si Si O O O Si O Si Si O O O O O Si O O O Si O O Si Si Si O Si Si Si Si Si O O Si Si O O O O O Si O O Si O O O O O O O Hf O Hf Hf O Hf Hf Hf O Hf O O O O O O O Hf Hf O Hf Hf O O O O Hf O O O Hf O O O O Hf O O O O O Hf O O O Hf Hf Hf O Hf O O O Hf Hf O O O O O O O O O O Hf Hf O O O Hf O O O Ba O O Te O O O O Te Te O O O Ba Te Ba Ba O", "tags": "11011101000011110100001111110101011001101010001011111001111110011000000121112121222212212121211121221121211211122111211112222122112212222121112211111111111111111111", "positions_angstrom": [[8.315, 2.178, 11.838], [2.914, 7.772, 11.478], [5.738, 10.232, 6.342], [0.04, 8.155, 18.855], [2.203, 5.113, 12.454], [4.296, 0.821, 10.698], [6.43, 6.566, 7.571], [8.592, 4.664, 10.615], [1.25, 0.537, 7.456], [0.655, 1.933, 5.335], [3.642, 8.702, 6.781], [6.142, 5.999, 9.092], [6.327, 4.47, 12.883], [4.852, 6.394, 10.015], [10.048, 1.358, 9.158], [5.828, 1.262, 12.614], [0.728, 7.141, 7.972], [2.19, 1.827, 9.556], [9.621, 7.134, 5.425], [8.644, 1.46, 8.31], [10.139, 5.967, 7.729], [3.02, 0.403, 5.663], [3.652, 4.604, 11.992], [0.31, 8.589, 13.379], [7.963, 10.129, 12.037], [9.198, 8.431, 13.61], [8.335, 7.418, 11.406], [0.922, 5.653, 13.359], [0.461, 9.756, 5.23], [7.435, 1.027, 12.658], [0.999, 1.764, 8.492], [3.987, 5.101, 10.482], [2.16, 6.698, 7.319], [0.994, 7.465, 9.554], [6.358, 3.71, 11.412], [4.944, 6.432, 6.856], [1.363, 0.512, 5.839], [7.742, 2.492, 9.263], [6.518, 8.391, 13.255], [7.773, 0.113, 8.084], [3.207, 0.511, 9.58], [8.379, 9.39, 5.913], [8.393, 9.227, 20.714], [7.14, 9.61, 6.97], [4.124, 10.233, 6.72], [3.674, 7.267, 7.492], [3.641, 2.969, 12.078], [10.28, 2.947, 6.32], [8.686, 5.86, 11.758], [7.95, 8.552, 12.564], [1.702, 8.433, 10.674], [7.761, 3.26, 10.693], [8.189, 2.947, 16.159], [0.056, 8.493, 7.376], [9.87, 8.713, 5.924], [4.246, 1.432, 12.21], [1.125, 10.162, 17.082], [0.591, 8.904, 11.793], [4.839, 5.081, 13.008], [10.192, 5.692, 12.275], [6.958, 5.415, 19.881], [9.252, 5.818, 6.373], [8.962, 2.128, 6.858], [5.467, 7.145, 11.292], [7.007, 2.37, 15.179], [9.746, 4.379, 5.729], [3.961, 7.389, 9.087], [6.796, 8.162, 7.634], [7.65, 5.815, 6.778], [4.055, 0.388, 8.214], [0.745, 3.134, 7.636], [2.241, 9.767, 9.889], [5.238, 6.617, 23.24], [6.827, 3.026, 18.735], [5.032, 1.651, 17.963], [7.122, 7.447, 20.625], [5.238, 2.733, 24.713], [6.914, 0.132, 20.438], [3.488, 4.029, 24.343], [0.01, 2.156, 20.317], [1.738, 2.734, 24.716], [6.989, 9.28, 24.341], [10.488, 0.25, 22.955], [6.988, 2.779, 22.759], [3.818, 1.078, 19.604], [5.24, 7.985, 24.711], [5.238, 10.426, 24.765], [8.964, 6.674, 21.14], [3.486, 2.778, 22.758], [1.749, 7.13, 18.338], [3.488, 9.28, 24.341], [8.474, 1.559, 21.054], [6.986, 4.029, 24.343], [0.102, 5.407, 20.498], [5.552, 9.116, 20.544], [1.389, 6.904, 21.017], [3.488, 0.251, 22.951], [3.422, 6.441, 19.386], [8.736, 6.616, 23.241], [10.492, 8.03, 22.754], [3.477, 0.722, 17.136], [0.53, 5.469, 18.589], [10.488, 9.277, 24.342], [9.11, 3.887, 20.241], [3.489, 5.502, 22.954], [1.037, 7.211, 13.85], [3.116, 8.8, 18.616], [1.738, 6.615, 23.239], [0.06, 0.176, 19.715], [4.095, 3.538, 18.473], [5.209, 6.731, 21.112], [8.738, 7.984, 24.712], [8.738, 10.426, 24.77], [6.987, 3.409, 20.819], [3.978, 7.84, 13.927], [1.755, 1.476, 21.229], [10.489, 2.777, 22.761], [2.089, 0.178, 18.931], [0.007, 8.833, 20.698], [3.128, 2.813, 20.455], [5.76, 1.621, 21.106], [5.239, 1.366, 23.24], [3.489, 8.029, 22.756], [1.738, 5.175, 24.766], [5.238, 5.175, 24.768], [4.999, 5.245, 19.26], [1.738, 1.366, 23.243], [8.739, 2.735, 24.716], [9.501, 2.076, 18.328], [2.355, 6.64, 16.644], [8.734, 5.175, 24.769], [6.987, 5.502, 22.953], [5.776, 6.002, 17.41], [6.992, 8.03, 22.755], [1.738, 7.984, 24.71], [6.99, 0.254, 22.953], [1.739, 10.425, 24.768], [3.699, 8.223, 20.554], [10.487, 4.029, 24.345], [1.424, 3.971, 20.785], [2.013, 9.405, 20.734], [6.554, 0.403, 18.524], [8.74, 1.367, 23.244], [10.486, 5.502, 22.955], [1.524, 1.766, 15.291], [3.188, 0.693, 13.132], [0.907, 2.176, 12.888], [6.519, 3.516, 14.165], [1.584, 2.247, 18.904], [8.509, 3.588, 17.971], [4.973, 3.97, 20.819], [7.442, 7.877, 18.672], [0.705, 4.509, 14.44], [0.675, 9.903, 14.276], [2.195, 0.059, 15.515], [4.627, 8.534, 12.375], [7.596, 5.464, 12.917], [7.78, 1.222, 14.262], [7.224, 8.13, 16.056], [4.494, 8.151, 16.249], [7.536, 6.729, 17.182], [1.828, 3.948, 16.701], [9.033, 10.071, 17.296], [5.806, 1.872, 16.098]]}, "structure_after_r2SCAN": {"cell_angstrom": [10.5, 10.5, 30.0], "elements": "O O O O O O Si O O O O O Si Si O O Si O O Si O O Si Si O O O Si O Si Si O O O O O Si O O O Si O O Si Si Si O Si Si Si Si Si O O Si Si O O O O O Si O O Si O O O O O O O Hf O Hf Hf O Hf Hf Hf O Hf O O O O O O O Hf Hf O Hf Hf O O O O Hf O O O Hf O O O O Hf O O O O O Hf O O O Hf Hf Hf O Hf O O O Hf Hf O O O O O O O O O O Hf Hf O O O Hf O O O Ba O O Te O O O O Te Te O O O Ba Te Ba Ba O", "tags": "11011101000011110100001111110101011001101010001011111001111110011000000121112121222212212121211121221121211211122111211112222122112212222121112211111111111111111111", "positions_angstrom": [[8.45, 1.954, 11.657], [3.089, 7.741, 11.434], [5.738, 10.232, 6.342], [0.86, 7.464, 18.751], [2.475, 5.094, 12.614], [4.363, 0.827, 10.658], [6.43, 6.566, 7.571], [8.759, 4.529, 10.664], [1.25, 0.537, 7.456], [0.655, 1.933, 5.335], [3.642, 8.702, 6.781], [6.142, 5.999, 9.092], [6.569, 4.264, 12.991], [4.88, 6.407, 10.043], [10.048, 1.35, 9.148], [5.996, 1.098, 12.545], [0.728, 7.141, 7.972], [2.2, 1.814, 9.547], [9.621, 7.134, 5.425], [8.644, 1.46, 8.31], [10.139, 5.967, 7.729], [3.02, 0.403, 5.663], [3.879, 4.527, 12.117], [0.486, 8.393, 13.469], [8.026, 9.873, 11.869], [9.363, 8.446, 13.655], [8.564, 7.202, 11.542], [1.13, 5.406, 13.496], [0.461, 9.756, 5.23], [7.594, 0.806, 12.477], [0.999, 1.764, 8.492], [4.141, 5.075, 10.605], [2.16, 6.698, 7.319], [1.049, 7.462, 9.554], [6.529, 3.589, 11.488], [4.944, 6.432, 6.856], [1.363, 0.512, 5.839], [7.736, 2.511, 9.204], [6.681, 8.245, 13.348], [7.773, 0.113, 8.084], [3.226, 0.514, 9.589], [8.379, 9.39, 5.913], [9.206, 8.538, 20.526], [7.14, 9.61, 6.97], [4.124, 10.233, 6.72], [3.674, 7.267, 7.492], [3.84, 2.895, 12.18], [10.28, 2.947, 6.32], [8.914, 5.645, 11.87], [8.108, 8.388, 12.61], [1.818, 8.376, 10.685], [7.88, 3.159, 10.678], [8.768, 2.484, 15.982], [0.056, 8.493, 7.376], [9.87, 8.713, 5.924], [4.404, 1.344, 12.196], [1.893, 9.462, 17.04], [0.764, 8.729, 11.892], [5.1, 4.924, 13.147], [10.405, 5.373, 12.393], [7.797, 4.736, 19.728], [9.252, 5.818, 6.373], [8.962, 2.128, 6.858], [5.604, 7.148, 11.277], [7.474, 2.037, 15.081], [9.746, 4.379, 5.729], [3.961, 7.389, 9.087], [6.796, 8.162, 7.634], [7.65, 5.815, 6.778], [4.055, 0.388, 8.214], [0.745, 3.134, 7.636], [2.277, 9.766, 9.946], [6.078, 5.91, 23.1], [7.63, 2.351, 18.617], [5.776, 0.997, 17.891], [7.975, 6.764, 20.46], [6.078, 2.026, 24.574], [7.728, -0.546, 20.269], [4.328, 3.322, 24.204], [0.823, 1.471, 20.172], [2.578, 2.026, 24.576], [7.829, 8.573, 24.201], [11.328, -0.457, 22.815], [7.828, 2.072, 22.619], [4.611, 0.417, 19.518], [6.081, 7.278, 24.572], [6.078, 9.718, 24.626], [9.813, 6.002, 20.998], [4.326, 2.071, 22.619], [2.604, 6.539, 18.169], [4.328, 8.572, 24.201], [9.285, 0.875, 20.911], [7.826, 3.322, 24.204], [0.963, 4.734, 20.338], [6.4, 8.428, 20.426], [2.235, 6.202, 20.922], [4.328, -0.456, 22.812], [4.231, 5.791, 19.251], [9.576, 5.908, 23.102], [11.332, 7.323, 22.615], [4.211, 0.073, 17.033], [1.465, 4.822, 18.454], [11.328, 8.57, 24.203], [9.964, 3.21, 20.096], [4.329, 4.795, 22.814], [1.076, 6.97, 13.994], [3.981, 8.162, 18.501], [2.578, 5.908, 23.099], [0.865, -0.512, 19.628], [4.867, 2.884, 18.437], [6.046, 6.036, 20.955], [9.579, 7.277, 24.572], [9.578, 9.719, 24.631], [7.829, 2.73, 20.694], [4.087, 7.742, 13.887], [2.571, 0.782, 21.09], [11.329, 2.07, 22.622], [2.89, -0.484, 18.854], [0.823, 8.141, 20.587], [3.952, 2.159, 20.368], [6.585, 0.919, 20.972], [6.079, 0.659, 23.101], [4.329, 7.321, 22.617], [2.578, 4.468, 24.627], [6.078, 4.468, 24.628], [5.813, 4.588, 19.18], [2.578, 0.658, 23.103], [9.58, 2.027, 24.576], [10.215, 1.334, 18.135], [3.194, 6.094, 16.461], [9.574, 4.468, 24.63], [7.827, 4.794, 22.814], [6.483, 5.335, 17.297], [7.832, 7.323, 22.616], [2.578, 7.276, 24.57], [7.831, -0.454, 22.813], [2.579, 9.718, 24.629], [4.535, 7.544, 20.424], [11.327, 3.322, 24.205], [2.258, 3.294, 20.677], [2.834, 8.7, 20.614], [7.308, -0.282, 18.357], [9.58, 0.66, 23.104], [11.326, 4.794, 22.816], [2.023, 1.3, 15.478], [3.373, 0.553, 13.105], [0.991, 1.865, 13.224], [6.839, 3.265, 14.234], [2.359, 1.575, 18.778], [9.304, 2.893, 17.817], [5.831, 3.29, 20.733], [8.259, 7.147, 18.479], [1.015, 4.21, 14.544], [1.004, 9.601, 14.434], [2.758, -0.393, 15.458], [4.772, 8.487, 12.387], [7.83, 5.262, 13.033], [8.122, 0.962, 14.022], [7.966, 7.335, 15.861], [5.311, 7.651, 16.025], [8.258, 5.963, 17.013], [2.768, 3.442, 16.601], [9.815, 9.287, 17.216], [6.348, 1.434, 16.018]]}, "run_times": ["melt and quench of 2 cells with the learned potential PET-MAD, 64 runs (164 atoms): 2,436 to 5,922 s each on 4 vCPUs (AMD EPYC, Intel Xeon).", "r²SCAN relaxation, 127 runs (164 atoms): 134 to 1,048 s each on 16 vCPUs (AMD EPYC, Intel Xeon).", "HSE06 single point, 4 runs (164 atoms): 400 to 877 s each on 16 vCPUs (AMD EPYC, Intel Xeon)."]}